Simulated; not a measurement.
{"series": "Binding of L, with a charge of −1, to give Bi(III) with 5 × L, at a net charge of −2", "what_changes": "the ligand L", "about": "These values are gathered from the members' own records, and the series may have further members that aren't given here. A pair of members is compared in the methods that have both. The methods disagree on it if two put it in opposite orders, each by more than any stated margin, and it's otherwise too close to tell if one is within that margin. Signs are counted likewise. A percentage is null where the mean size is within the margin. Agreement between methods doesn't show that they're right.", "quantities": [{"quantity": "log₁₀ K of binding, with 12 outer waters", "methods_and_checks": ["Single points in def2-TZVPD and SMD water, with any CCSD(T) in a local approximation (DLPNO) and near its basis limit, on B3LYP-D4's structures and vibrations of the lowest forms that a learned potential proposed, at 25 °C. Any CCSD(T) has ωB97M-V's outer waters. All methods share their arrangements, which scatter by about 6 kJ/mol a solute, so small differences between members may be chance. Against 553 binding constants that were measured, or follow from measured constants, ωB97M-V's values with 12 outer waters were 2.5 powers of ten off on average (50% of their mean size), with a mean error of +1.8. The other methods' average misses were: PBE0-D3(BJ) 3.3, r²SCAN-D4 2.9, CCSD(T) 2.5 (on 131). Between like-charged cases that differ only in the ion or the ligand, the 2741 changes were off by 67% of their measured mean size, and 92% of the 1754 of a power of ten or more had the right sign. Within one oxidation state, the 2708 changes were off by 67% of their measured mean size, and 92% of the 1736 of a power of ten or more had the right sign. The check of ωB97M-V, whose marks were 2 powers of ten, 50% and 85%, was missed."], "members": [{"member": "chloride, as Cl⁻", "note": "[BiCl₄(H₂O)₂]⁻ + Cl⁻ ⇌ [BiCl₅(H₂O)]²⁻ + H₂O. Its record lists a doubt.", "ωB97M-V": -1.2, "PBE0-D3(BJ)": -1.5, "r²SCAN-D4": -2.4, "CCSD(T)": -0.4}, {"member": "fluoride, as F⁻", "note": "[BiF₄(H₂O)]⁻ + F⁻ ⇌ [BiF₅]²⁻ + H₂O.", "ωB97M-V": 0.1, "PBE0-D3(BJ)": -0.4, "r²SCAN-D4": -0.6, "CCSD(T)": 0.5}], "agreement": {"margin": 0.5, "all methods": {"on_each_member's_sign": {"agree": 0, "disagree": 0, "too_close_to_tell": 2}, "on_each_pair's_order": {"agree": 1, "disagree": 0}}, "PBE0-D3(BJ) against ωB97M-V": {"on_each_member's_sign": {"agree": 1, "disagree": 0, "too_close_to_tell": 1}, "on_each_pair's_order": {"agree": 1, "disagree": 0}, "mean_difference": -0.4, "mean_absolute_difference_as_percent_of_the_mean_size": 61.5, "mean_absolute_difference_in_changes_between_members_as_percent_of_their_mean_size": 15.4}, "r²SCAN-D4 against ωB97M-V": {"on_each_member's_sign": {"agree": 1, "disagree": 0, "too_close_to_tell": 1}, "on_each_pair's_order": {"agree": 1, "disagree": 0}, "mean_difference": -0.95, "mean_absolute_difference_as_percent_of_the_mean_size": 146.2, "mean_absolute_difference_in_changes_between_members_as_percent_of_their_mean_size": 38.5}, "CCSD(T) against ωB97M-V": {"on_each_member's_sign": {"agree": 0, "disagree": 0, "too_close_to_tell": 2}, "on_each_pair's_order": {"agree": 1, "disagree": 0}, "mean_difference": 0.6, "mean_absolute_difference_as_percent_of_the_mean_size": 92.3, "mean_absolute_difference_in_changes_between_members_as_percent_of_their_mean_size": 30.8}}}, {"quantity": "log₁₀ K of binding, with no outer waters", "methods_and_checks": ["Single points in def2-TZVPD and SMD water, with any CCSD(T) in a local approximation (DLPNO) and near its basis limit, on B3LYP-D4's structures and vibrations of the lowest forms that a learned potential proposed, at 25 °C. Each species' form was chosen by ωB97M-V, allowing for outer waters, and so needn't be its lowest without them, or in another method. Against 553 binding constants that were measured, or follow from measured constants, ωB97M-V's values with no outer waters were 9.3 powers of ten off on average (185% of their mean size), with a mean error of +9.3. The other methods' average misses were: PBE0-D3(BJ) 10.0, r²SCAN-D4 10.1, LC-ωPBE-D3(BJ) 10.4, CCSD(T) 9.1 (on 188). Between like-charged cases that differ only in the ion or the ligand, the 2741 changes were off by 121% of their measured mean size, and 93% of the 1754 of a power of ten or more had the right sign. Within one oxidation state, the 2708 changes were off by 120% of their measured mean size, and 93% of the 1736 of a power of ten or more had the right sign. The check of ωB97M-V, whose marks were 2 powers of ten, 50% and 85%, was missed."], "members": [{"member": "chloride, as Cl⁻", "note": "[BiCl₄(H₂O)₂]⁻ + Cl⁻ ⇌ [BiCl₅(H₂O)]²⁻ + H₂O. Its record lists a doubt.", "ωB97M-V": 4.9, "PBE0-D3(BJ)": 5.2, "r²SCAN-D4": 5.3, "LC-ωPBE-D3(BJ)": 4.9, "CCSD(T)": 5.7}, {"member": "fluoride, as F⁻", "note": "[BiF₄(H₂O)]⁻ + F⁻ ⇌ [BiF₅]²⁻ + H₂O.", "ωB97M-V": 8.6, "PBE0-D3(BJ)": 8.5, "r²SCAN-D4": 9.6, "LC-ωPBE-D3(BJ)": 8.0, "CCSD(T)": 9.0}], "agreement": {"margin": 0.5, "all methods": {"on_each_member's_sign": {"agree": 2, "disagree": 0}, "on_each_pair's_order": {"agree": 1, "disagree": 0}}, "PBE0-D3(BJ) against ωB97M-V": {"on_each_member's_sign": {"agree": 2, "disagree": 0}, "on_each_pair's_order": {"agree": 1, "disagree": 0}, "mean_difference": 0.1, "mean_absolute_difference_as_percent_of_the_mean_size": 3.0, "mean_absolute_difference_in_changes_between_members_as_percent_of_their_mean_size": 10.8}, "r²SCAN-D4 against ωB97M-V": {"on_each_member's_sign": {"agree": 2, "disagree": 0}, "on_each_pair's_order": {"agree": 1, "disagree": 0}, "mean_difference": 0.7, "mean_absolute_difference_as_percent_of_the_mean_size": 10.4, "mean_absolute_difference_in_changes_between_members_as_percent_of_their_mean_size": 16.2}, "LC-ωPBE-D3(BJ) against ωB97M-V": {"on_each_member's_sign": {"agree": 2, "disagree": 0}, "on_each_pair's_order": {"agree": 1, "disagree": 0}, "mean_difference": -0.3, "mean_absolute_difference_as_percent_of_the_mean_size": 4.4, "mean_absolute_difference_in_changes_between_members_as_percent_of_their_mean_size": 16.2}, "CCSD(T) against ωB97M-V": {"on_each_member's_sign": {"agree": 2, "disagree": 0}, "on_each_pair's_order": {"agree": 1, "disagree": 0}, "mean_difference": 0.6, "mean_absolute_difference_as_percent_of_the_mean_size": 8.9, "mean_absolute_difference_in_changes_between_members_as_percent_of_their_mean_size": 10.8}}}, {"quantity": "the product's shortest bond from the centre to that ligand, in Å", "methods_and_checks": ["B3LYP-D4 in C-PCM water, with no outer waters. Each species' form was chosen by ωB97M-V, allowing for outer waters, and so needn't be its lowest without them, or in another method."], "members": [{"member": "chloride, as Cl⁻", "note": "In [BiCl₅(H₂O)]²⁻.", "B3LYP-D4": 2.655}, {"member": "fluoride, as F⁻", "note": "In [BiF₅]²⁻.", "B3LYP-D4": 2.136}]}]}